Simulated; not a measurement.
{"property": "how strain changes a hop's barrier", "host": "crystalline InGaZnO4 with Ga and Zn ordered", "formula": "InGaZnO4", "defect": "an interstitial Mg", "symbol": "Mg_i", "method": "Plane-wave PAW DFT, in a supercell of 168 sites with one k-point away from Γ, Gaussian smearing of 0.01 eV and no symmetry, at 0 K and without vibrations, dispersion or spin–orbit coupling. The starts are the lowest form and the highest saddle of the lowest path for long-range travel that a search with elastic bands had found in r²SCAN, without strain and with an older build. r²SCAN relaxed the atoms to 0.005 eV/Å without strain, and to 0.01 at each strain of the series. The saddle, to twice those forces, came from a minimum-mode search that tested its curvature and order once but not its ends, and was mostly followed by relaxations across that mode and our own Newton steps along it. HSE06 and PBEsol each moved the atoms again, without strain. Each method has its own lattice and elastic constants, and its cutoff's middle is 570 eV in r²SCAN, 510 eV in HSE06 and 510 eV in PBEsol. Each relaxed cell was searched for lower electronic states. A strained one starts from the unstrained structure and magnetic order, so another form may come lower under strain. Dipoles come from the stress less the perfect supercell's, averaged over the defect's own symmetry. Charged formation energies have Kumagai and Oba's correction, with r²SCAN's static permittivity and its slope in the strain. Their dipoles take the band edge's own slope, in place of the program's estimated offset. A barrier is a plain difference of energies.", "known_error": "This kind missed its check against measurements. The main methods missed five measured migration volumes, all small, by 93% of their mean size on average. Only one was in a host with a gap, germanium, where r²SCAN has the right sign but over twice the size. No saddle's anisotropy was checked. A migration volume can depend on the supercell's size, mostly in oxides and Ge. In r²SCAN a larger supercell changed 13 of 77 migration volumes by over 10% and 0.5 Å³, with a median of 19% among those. Ten of them were among the 32 in oxides, and two among the five in Ge.", "definitions": "Strain and stress are positive in tension. The conventional cell's a lies along x and its b in the plane of x and y, and tensors are listed as xx, yy, zz, yz, xz and xy. The elastic dipole is minus the formation energy's slope in the strain, with the atoms' chemical potentials fixed. The relaxation volume is that energy's slope in the pressure, where 1 Å³ is 6.24 meV/GPa. It's the crystal's change of volume at a fixed number of sites. An atom's listed neighbours are only its nearest, and may leave out bonds that are over about a tenth longer. A charged defect's values depend on where its electrons go, and have the Fermi level tied to the valence band's top unless they name the conduction band. Where a strain splits either edge, dipoles and slopes take its mean. The barrier is the saddle's energy over the lowest form's, which needn't lie beside it, and leaves out the defect's formation. The migration dipole is the saddle's less the mean over the lowest form's orientations, and a positive migration volume means that pressure raises the barrier. Under biaxial strain the crystal is a film on the named plane with a free face, and under uniaxial stress a bar along the named direction with free sides, both by linear elasticity.", "notes": ["In its lowest form the added Mg has taken a site of Zn, and the lattice nearby has made room for the Zn that it ousted.", "This charge needn't be the stable one at a given Fermi level.", "Without strain, one such path runs only along one line, or any equivalent one, and the search found none as low that spreads further."], "host_crystal": {"space_group": "P2/m", "a_b_c_Å": {"r²SCAN": [5.758, 3.296, 8.828], "HSE06": [5.751, 3.292, 8.862], "PBEsol": [5.761, 3.3, 8.824]}, "β_in_r²SCAN_degrees": 103.1, "volume_per_atom_Å3": {"r²SCAN": 11.65, "HSE06": 11.67, "PBEsol": 11.67}, "bulk_modulus_GPa": {"r²SCAN": 176, "HSE06": 171, "PBEsol": 168}, "elastic_constants_in_r²SCAN_GPa": {"C11": 273, "C12": 148, "C13": 137, "C15": 7, "C22": 276, "C23": 134, "C25": -10, "C33": 220, "C35": 2, "C44": 71, "C46": -10, "C55": 70, "C66": 61}, "band_gap_eV": {"r²SCAN": 1.79, "HSE06": 3.03, "PBEsol": 1.14}, "gap_under_pressure_meV_per_GPa": {"r²SCAN": 19.7, "HSE06": 23.1, "PBEsol": 20.7}}, "lowest_form": {"charge": 2, "net_spin_μB": 0, "structure_in_r²SCAN": {"point_group_within_0.1_Å": "1", "in_words": "One Mg has 5 O at 1.94 to 2.11 Å and 1 Zn at 2.68 Å, and lies 0.20 Å from a site of Zn, which in the perfect crystal has 5 neighbours at a mean 2.05 Å. One Zn lies between the sites, with 4 O at 1.92 to 1.94 Å, 1 In at 2.46 Å, 1 Zn at 2.68 Å and 1 Mg at 2.68 Å. One In lies between the sites, with 4 O at 2.05 to 2.10 Å and 1 Zn at 2.46 Å. A site of In, which in the perfect crystal has 6 neighbours at a mean 2.19 Å, is empty, with 6 O at 2.14 to 2.44 Å from its middle.", "nearest_atoms_Å": ["Mg -0.73 -1.29 -2.29", "Zn 0.30 0.43 -0.52", "In 0.18 0.44 1.94", "O 0.36 0.42 -2.44", "O -0.70 2.04 -0.14", "O 2.23 0.43 -0.32", "O -0.71 -1.19 -0.20", "O 0.34 -2.89 -2.50", "O -2.68 -1.23 -2.39", "O 1.27 -1.31 1.98", "O 1.28 2.17 1.99", "O -1.87 0.42 2.09", "O -0.58 -1.20 -4.40", "O 0.12 0.42 4.04", "Zn -0.74 2.18 -2.27"]}, "Bader_charges_and_volumes_in_r²SCAN": "Mg +1.75 e and 4.8 Å³; Zn +1.20 e and 9.4 Å³; In +1.81 e and 12.3 Å³; the perfect host's Ga +1.97 e and 8.1 Å³; the perfect host's In +1.96 e and 11.7 Å³; the perfect host's O -1.32 e and 13.0 Å³; the perfect host's Zn +1.34 e and 9.9 Å³", "elastic_dipole_eV": {"r²SCAN": [15.5, 8.7, 33.3, 0.5, -1.1, 0.1], "HSE06": [14.5, 7.2, 32.0, 0.6, -0.4, 0.2], "PBEsol": [15.0, 8.7, 32.0, 0.5, -1.0, 0.0]}, "relaxation_volume_Å3": {"r²SCAN": 20.2, "HSE06": 20.6, "PBEsol": 19.9}, "relaxation_volume_with_the_Fermi_level_at_the_conduction_band_Å3": {"r²SCAN": 26.5, "HSE06": 27.9, "PBEsol": 26.5}}, "saddle": {"charge": 2, "net_spin_μB": 0, "structure_in_r²SCAN": {"point_group_within_0.1_Å": "1", "in_words": "One Mg lies between the sites, with 3 O at 1.90 to 1.96 Å, 1 O at 2.24 Å, 1 Zn at 2.62 Å, 1 Ga at 2.65 Å and 1 In at 2.65 Å. One In lies between the sites, with 5 O at 2.05 to 2.19 Å and 1 Mg at 2.65 Å. A site of In, which in the perfect crystal has 6 neighbours at a mean 2.19 Å, is empty, with 2 O at 1.86 to 1.89 Å and 4 O at 2.41 to 2.56 Å from its middle. The host's other largest moves are O by 0.33 Å, O by 0.32 Å, O by 0.32 Å and O by 0.31 Å.", "nearest_atoms_Å": ["In -0.32 0.50 1.07", "Mg 0.41 -0.67 -1.19", "O -0.95 1.59 -0.72", "O 0.79 -1.29 0.93", "O -1.20 -1.65 -0.99", "O 2.12 0.19 -1.10", "O 0.10 0.03 -2.99", "O 1.03 2.03 1.27", "O -2.33 0.15 1.36", "O -0.26 0.24 3.19", "Zn -1.18 -1.59 -3.06", "Ga 2.00 0.22 -3.11"]}, "Bader_charges_and_volumes_in_r²SCAN": "Mg +1.73 e and 4.7 Å³; In +1.83 e and 12.2 Å³", "elastic_dipole_eV": {"r²SCAN": [18.7, 7.4, 29.8, 3.1, -2.2, 4.2], "HSE06": [18.0, 6.3, 28.9, 3.3, -1.4, 4.3], "PBEsol": [17.7, 7.2, 28.4, 2.9, -2.1, 4.0]}, "relaxation_volume_Å3": {"r²SCAN": 19.1, "HSE06": 19.6, "PBEsol": 18.7}, "relaxation_volume_with_the_Fermi_level_at_the_conduction_band_Å3": {"r²SCAN": 25.4, "HSE06": 27.0, "PBEsol": 25.4}}, "hop": {"largest_moves_between_its_ends": "Mg by (0.8, -1.6, -0.3) Å and In by (0.1, 0.1, -0.8) Å", "barrier_eV": {"r²SCAN": 0.99, "HSE06": 0.88, "PBEsol": 0.98}, "migration_dipole_eV": {"r²SCAN": [3.1, -1.4, -3.5, 3.1, -1.1, 4.2], "HSE06": [3.5, -1.0, -3.1, 3.3, -1.0, 4.3], "PBEsol": [2.7, -1.4, -3.6, 2.9, -1.1, 4.0]}, "migration_volume_Å3": {"r²SCAN": -1.1, "HSE06": -1.0, "PBEsol": -1.2}, "slopes_of_the_barrier": {"meV_per_%_of_biaxial_strain": {"(0 0 1)": {"r²SCAN": -60, "HSE06": -65, "PBEsol": -55}}, "meV_per_%_of_strain_under_uniaxial_stress": {"[1 0 0]": {"r²SCAN": -52, "HSE06": -53, "PBEsol": -48}}}, "classical_rates_with_an_assumed_prefactor_of_1e13_per_s": {"at_400_°C": {"log10_of_hops_per_s": {"r²SCAN": 5.6, "HSE06": 6.4, "PBEsol": 5.7}, "factor_at_1_GPa_of_pressure": {"r²SCAN": 1.1, "HSE06": 1.1, "PBEsol": 1.1}, "range_of_the_methods_in_decades": 0.8}}}, "agreement_of_the_methods": "Each of the defect's volumes and slopes has 3 methods. Of the 7 that aren't close to zero, they agree on every sign, and their range is a median 6% of the largest size.", "series_in_r²SCAN": {"hydrostatic_pressure": {"volume_change_%": [-1.5, 0.0, 1.5], "pressure_GPa": [2.74, 0.0, -2.53], "lowest_form": {"mean_distance_from_Mg_to_its_5_nearest_O_Å": [2.015, 2.027, 2.039]}, "saddle": {"mean_distance_from_Mg_to_its_3_nearest_O_Å": [1.914, 1.92, 1.927]}, "barrier_eV": [0.973, 0.994, 1.009]}, "biaxial_strain_on_(0 0 1)": {"strain_%": [-2.0, -1.0, 0.0, 1.0, 2.0], "stress_GPa": [-5.51, -2.65, 0.0, 2.46, 4.73], "volume_change_per_unit_strain": 0.77, "lowest_form": {"mean_distance_from_Mg_to_its_5_nearest_O_Å": [2.017, 2.022, 2.027, 2.032, 2.037]}, "saddle": {"mean_distance_from_Mg_to_its_3_nearest_O_Å": [1.911, 1.916, 1.92, 1.926, 1.932]}, "barrier_eV": [1.11, 1.053, 0.994, 0.932, 0.865]}, "uniaxial_stress_along_[1 0 0]": {"strain_%": [-1.0, 0.0, 1.0], "stress_GPa": [-1.65, 0.0, 1.64], "volume_change_per_unit_strain": 0.25, "lowest_form": {"mean_distance_from_Mg_to_its_5_nearest_O_Å": [2.024, 2.027, 2.03]}, "saddle": {"mean_distance_from_Mg_to_its_3_nearest_O_Å": [1.918, 1.92, 1.923]}, "barrier_eV": [1.047, 0.994, 0.943]}}, "run_times": ["r²SCAN relaxation and search for lower states of the perfect supercell, in the DFT code (168 atoms): 88 s on 16 vCPUs (AMD EPYC).", "r²SCAN relaxation and search for lower states, in the DFT code (169 atoms): 89 s on 16 vCPUs (AMD EPYC).", "r²SCAN relaxations and searches for lower states under strain of the perfect supercell, in the DFT code, 3 runs (168 atoms): 141 to 273 s each on 16 vCPUs (AMD EPYC).", "r²SCAN relaxations and searches for lower states under strain, in the DFT code (169 atoms): 625 s on 16 vCPUs (AMD EPYC).", "r²SCAN saddle search and search for lower states, in the DFT code (169 atoms): 408 s on 16 vCPUs (AMD EPYC).", "r²SCAN saddle searches and searches for lower states under strain, in the DFT code (169 atoms): 730 s on 16 vCPUs (AMD EPYC).", "HSE06 relaxation and search for lower states of the perfect supercell, in the DFT code (168 atoms): 39 s on one H100.", "HSE06 relaxation and search for lower states, in the DFT code (169 atoms): 38 s on one H200.", "HSE06 saddle search and search for lower states, in the DFT code (169 atoms): 47 s on one H200.", "PBEsol relaxation and search for lower states of the perfect supercell, in the DFT code (168 atoms): 95 s on 8 vCPUs (AMD EPYC).", "PBEsol relaxation and search for lower states, in the DFT code (169 atoms): 148 s on 8 vCPUs (AMD EPYC).", "PBEsol saddle search and search for lower states, in the DFT code (169 atoms): 154 s on 8 vCPUs (AMD EPYC)."]}